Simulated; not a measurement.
{"formula": "Mn2AlO6", "space_group": "P-31m", "property": "relaxed structure and formation energy", "method": {"name": "r²SCAN+U (U = 1.7 eV on Mn)", "program": "dft", "known_error": "On oxides and halides with a U in our tests, it missed measured formation enthalpies by 0.03 eV per atom and volumes by 1% on average. Its competing phases and elements may have used any of our builds. Put on one zero, their energies agreed within 0.13 meV per atom in nine of ten, but about one magnetic run in fifty ended in another state."}, "notes": ["A learned potential took the relaxation's first steps, and DFT finished it. No distortion of lower symmetry was looked for, except any that an order of spins or orbitals brings, so the crystal may be unstable against one.", "The hull is built from a list of measured and predicted phases of these elements, in the same method. Most of those were relaxed by a learned potential and then loosely by DFT, which in a few left the potential's cell as it was.", "The energies of the metals with a U, and of O₂, F₂ and Cl₂, each have a shift that is fitted to measured formation enthalpies.", "The states at the Fermi level are averaged over about 0.1 eV.", "The formation energy is relative to Mn's fitted energy, fcc Al and O₂'s fitted energy.", "Our list of phases has no other structure of this formula, so none was compared.", "r²SCAN+U can choose the wrong magnetic order, or give one to a crystal that really has none."], "caution": "Some of these results are doubtful; see the notes after them.", "structure": {"cell": {"a": 4.767, "c": 4.139}, "sites": [["Mn", "2c", "1/3", "2/3", 0], ["Al", "1b", 0, 0, 0.5], ["O", "6k", 0.3383, 0, 0.2451]], "relaxed_in": "r²SCAN+U (U = 1.7 eV on Mn)", "before_relaxation": {"source": "a calculated one from the Alexandria database", "space_group": "P-31m", "cell": {"a": 4.847, "c": 4.187}, "sites": [["Mn", "2c", "1/3", "2/3", 0], ["Al", "1b", 0, 0, 0.5], ["O", "6k", 0.3369, 0, 0.2466]]}}, "values": {"formation_energy_eV_per_atom": -2.057, "energy_above_hull_meV_per_atom": 111, "band_gap_eV": 0.0, "states_at_fermi_level_per_eV_per_atom": 0.67, "unenhanced_sommerfeld_coefficient_mJ_per_K2_per_mol_of_atoms": 1.59, "density_g_per_cm3": 4.75, "volume_Å3_per_atom": 9.05, "magnetic_order": "ferromagnetic", "kind_of_order_is_decided_in_this_method": true, "net_moment_μB_per_formula_unit": 5.0, "dimensions_of_bonding": 3, "is_polar": false, "nearest_neighbours_Å": {"Mn–O": 1.88, "Al–O": 1.93}, "neighbours": {"Mn": "6 O at 1.88 Å [MnO₆ octahedron, angles 86 to 93°]", "Al": "6 O at 1.93 Å [AlO₆ octahedron]", "O": "2 Mn at 1.88 Å and 1 Al at 1.93 Å"}, "shortest_distances_of_other_pairs_Å": {"Mn–Mn": 2.75, "Mn–Al": 3.44}, "lowest_mixture_of_other_formulas": [{"formula": "MnO2", "space_group": "P4_2/mnm", "share_of_atoms": 0.667, "formation_energy_eV_per_atom": -1.836, "structure_is_from": "the Materials Project"}, {"formula": "Al2O3", "space_group": "R-3c", "share_of_atoms": 0.278, "formation_energy_eV_per_atom": -3.397, "structure_is_from": "the Materials Project"}, {"formula": "O2", "share_of_atoms": 0.056}], "energy_above_that_mixture_meV_per_atom": 111}, "notes_on_the_results": {"notes": ["Through its 6 O, Mn shares edges with 3 Mn, and corners with 6 Al. Through its 6 O, Al shares corners with 12 Mn.", "The Mn ions lie on a symmetry axis and, by a rough count from the net moment, may have their d level partly filled. Uniform strains that split it led to no clearly lower state, but no run started from a Jahn–Teller distortion that alternates from ion to ion. So r²SCAN+U could have missed a gap that needs such a distortion, or an order of the orbitals or charges.", "Occupations of the d shells' natural orbitals, out of 1 for each spin, with U = 1.7 eV on Mn: Mn, majority 0.98 × 3, 0.49 × 2 and minority 0.33 × 2, 0.13 × 3.", "The electrons with a U may settle in several states, and this is the lowest that a search found in this cell.", "The crystal comes out as a metal with its U, which suits insulators: a U favours moments, and an order of charges or orbitals that would open a gap can be missed."]}, "run_times": {"relaxation_and_ground_state": ["The learned potential PET-OMat, first guess at the structure, which DFT may not use (9 atoms): 11 s on 4 vCPUs (AMD EPYC).", "r²SCAN+U single point, 33 runs: from 5 s (9 atoms, 150 k-points, spin-polarised) to 27 s (18 atoms, 75 k-points, spin-polarised) on 4 vCPUs, summing to 7.0 min.", "r²SCAN+U single point, 12 runs (spin-polarised): from 6 s (18 atoms, 196 k-points, light settings) to 27 s (36 atoms, 120 k-points) on 16 vCPUs (AMD EPYC), summing to 2.7 min.", "r²SCAN+U search for the lowest filling of the orbitals, 3 runs (spin-polarised, light settings): from 4 s (9 atoms, 36 k-points) to 11 s (18 atoms, 18 k-points) on 4 vCPUs (AMD EPYC), summing to 20 s.", "r²SCAN+U relaxation, 5 runs (spin-polarised): from 11 s (9 atoms, 576 k-points, 6 steps) to 93 s (36 atoms, 120 k-points, 9 steps) on 16 vCPUs (AMD EPYC), summing to 3.3 min.", "r²SCAN+U single point with band energies, 3 runs (9 atoms, 1,200 k-points, spin-polarised): from 7 s (bands at 21 k-points) to 13 s (bands at 328 k-points) on 16 vCPUs (AMD EPYC), summing to 29 s.", "Together these used 2.2 vCPU-hours."]}}